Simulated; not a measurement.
{"formula": "Mn2HfTiO6", "space_group": "R3", "property": "relaxed structure and formation energy", "method": {"name": "r²SCAN+U (U = 1.7 eV on Mn and 1.4 eV on Ti)", "program": "dft", "known_error": "On oxides and halides with a U in our tests, it missed measured formation enthalpies by 0.03 eV per atom and volumes by 1% on average. Its competing phases and elements may have used any of our builds. Put on one zero, their energies agreed within 0.13 meV per atom in nine of ten, but about one magnetic run in fifty ended in another state."}, "notes": ["A learned potential took the relaxation's first steps, and DFT finished it. No distortion of lower symmetry was looked for, except any that an order of spins or orbitals brings, so the crystal may be unstable against one.", "The values with spin–orbit coupling rest on a further run, with no atom moved and the spins started along c. All the others leave it out.", "The hull is built from a list of measured and predicted phases of these elements, in the same method. Most of those were relaxed by a learned potential and then loosely by DFT, which in a few left the potential's cell as it was.", "The energies of the metals with a U, and of O₂, F₂ and Cl₂, each have a shift that is fitted to measured formation enthalpies.", "A label such as Mn1 counts that element's sites, in the structure's order.", "The formation energy is relative to Mn's fitted energy, hcp Hf, Ti's fitted energy and O₂'s fitted energy.", "Our list of phases has no other structure of this formula, so none was compared.", "In our tests on oxides of divalent Mn or Ni, the gap in r²SCAN with a U was mostly too narrow, by up to 1.8 eV.", "r²SCAN+U can choose the wrong magnetic order, or give one to a crystal that really has none."], "structure": {"cell": {"a": 5.298, "c": 14.039}, "sites": [["Mn", "3a", 0, 0, 0], ["Mn", "3a", 0, 0, 0.4982], ["Hf", "3a", 0, 0, 0.7177], ["Ti", "3a", 0, 0, 0.2178], ["O", "9b", 0.0483, 0.3365, 0.2829], ["O", "9b", 0.0561, 0.6976, 0.7864]], "relaxed_in": "r²SCAN+U (U = 1.7 eV on Mn and 1.4 eV on Ti)", "before_relaxation": {"source": "a calculated one from the Alexandria database", "space_group": "R3", "cell": {"a": 5.347, "c": 14.176}, "sites": [["Mn", "3a", 0, 0, 0], ["Mn", "3a", 0, 0, 0.497], ["Hf", "3a", 0, 0, 0.7168], ["Ti", "3a", 0, 0, 0.2177], ["O", "9b", 0.0511, 0.3359, 0.2819], ["O", "9b", 0.0575, 0.7012, 0.7849]]}}, "values": {"formation_energy_eV_per_atom": -2.948, "energy_above_hull_meV_per_atom": 36, "band_gap_eV": 2.56, "gap_is_direct": false, "least_direct_gap_eV": 2.66, "density_g_per_cm3": 6.31, "volume_Å3_per_atom": 11.37, "magnetic_order": "ferrimagnetic", "kind_of_order_is_decided_in_this_method": true, "net_moment_μB_per_formula_unit": 0.0, "formation_energy_with_spin_orbit_eV_per_atom": -2.947, "band_gap_with_spin_orbit_eV": 2.56, "dimensions_of_bonding": 3, "is_polar": true, "nearest_neighbours_Å": {"Ti–O": 1.9, "Hf–O": 2.01, "Mn–O": 2.1}, "neighbours": {"Mn1": "6 O (3 at 2.13 and 3 at 2.29 Å) [MnO₆ octahedron, angles 72 to 110°]", "Mn2": "6 O (3 at 2.10 and 3 at 2.33 Å) [MnO₆ octahedron, uneven bonds, angles 75 to 111°]", "Hf": "6 O (3 at 2.01 and 3 at 2.17 Å) [HfO₆ octahedron, angles 82 to 99°]", "Ti": "6 O (3 at 1.90 and 3 at 2.08 Å) [TiO₆ octahedron, angles 81 to 99°]", "O1": "1 Ti at 1.90 Å, 2 Mn at 2.13 and 2.33 Å and 1 Hf at 2.17 Å", "O2": "1 Hf at 2.01 Å, 1 Ti at 2.08 Å and 2 Mn at 2.10 and 2.29 Å"}, "shortest_distances_of_other_pairs_Å": {"Mn–Ti": 3.06, "Mn–Hf": 3.08, "Mn–Mn": 3.84, "Hf–Ti": 3.85}, "lowest_mixture_of_other_formulas": [{"formula": "Mn2TiO4", "space_group": "P4_322", "share_of_atoms": 0.7, "formation_energy_eV_per_atom": -2.591, "structure_is_from": "the Materials Project"}, {"formula": "HfO2", "space_group": "P2_1/c", "share_of_atoms": 0.3, "formation_energy_eV_per_atom": -3.9, "structure_is_from": "the Materials Project"}], "energy_above_that_mixture_meV_per_atom": 36}, "notes_on_the_results": {"notes": ["Through its 6 O, Mn1 shares a face with 1 Ti, edges with 3 Hf, and corners with 6 Mn (Mn–O–Mn 120 to 122°) and 3 Ti. Through its 6 O, Mn2 shares a face with 1 Hf, edges with 3 Ti, and corners with 6 Mn (Mn–O–Mn 120 to 122°) and 3 Hf. Through its 6 O, Hf shares a face with 1 Mn, edges with 3 Mn, and corners with 3 Mn and 6 Ti. Through its 6 O, Ti shares a face with 1 Mn, edges with 3 Mn, and corners with 3 Mn and 6 Hf.", "Its opposed Mn moments are equal, as in an antiferromagnet, and it counts as ferrimagnetic only because no symmetry relates their sites.", "Occupations of the d shells' natural orbitals, out of 1 for each spin, with U = 1.7 eV on Mn and 1.4 eV on Ti: Mn1, majority 0.99 × 5 and minority 0.09 × 2, 0.04, 0.03 × 2; Mn2, majority 0.99 × 5 and minority 0.09 × 2, 0.04, 0.03 × 2; Ti, majority 0.29 × 2, 0.18 × 2, 0.17 and minority 0.28 × 2, 0.17, 0.15 × 2.", "The band gap runs from the top of the valence bands at a point near k = (0, 0, 0.16) in the spin of the negative moments to the bottom of the conduction bands at the zone-boundary point k = (0, 0.5, 1) in the other. The least direct gap within one spin lies at a point near k = (0.12, 0, 0.14). Here k is in the reciprocal axes of the conventional cell."]}, "run_times": {"relaxation_and_ground_state": ["The learned potential PET-OMat, first guess at the structure, which DFT may not use (10 atoms): 15 s on 4 vCPUs (AMD EPYC).", "r²SCAN+U single point, 8 runs (spin-polarised): from 10 s (10 atoms, 98 k-points, light settings) to 33 s (10 atoms, 7×7×7 k-mesh) on 4 vCPUs (AMD EPYC), summing to 2.2 min.", "r²SCAN+U single point, 8 runs (spin-polarised): from 10 s (10 atoms, 432 k-points) to 39 s (20 atoms, 216 k-points) on 16 vCPUs (AMD EPYC), summing to 2.2 min.", "r²SCAN+U relaxation, 2 runs (10 atoms, 98 k-points, spin-polarised, 7 steps): 10 to 11 s each on 16 vCPUs (AMD EPYC).", "r²SCAN+U single point with band energies, 3 runs (10 atoms, 432 k-points, spin-polarised): from 11 s (bands at 7 k-points) to 16 s (bands at 92 k-points) on 16 vCPUs (AMD EPYC), summing to 40 s.", "r²SCAN+U single point with band energies (10 atoms, 4×4×4 k-mesh, bands at 16 k-points, spin-polarised): 13 s on 4 vCPUs (AMD EPYC).", "r²SCAN+U+SOC single point with band energies (10 atoms, 4×4×4 k-mesh, bands at 16 k-points): 11 s on 16 vCPUs (AMD EPYC).", "Together these used 66 vCPU-minutes."]}}